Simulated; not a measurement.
{"material": "Hg₀.₅Mg₀.₅S/GaP₀.₆₂₅Sb₀.₃₇₅ on GaAs(110)", "family": "junctions between semiconductors of different families", "design": {"substrate": "GaAs", "face": "110", "first": "Hg0.5Mg0.5S", "second": "GaP0.625Sb0.375"}, "junction": "Hg₀.₅Mg₀.₅S/GaP₀.₆₂₅Sb₀.₃₇₅ on GaAs(110)", "substrate": "GaAs", "face": "110", "method": "VASP 6.6.1, with our DFT code for an unfolding. Each layer is strained to the substrate's lattice and relaxed in r²SCAN+rVV10. Its band edges are HSE06's, plus the shift that spin–orbit coupling gives the valence edge in r²SCAN. A superlattice of the two, relaxed in r²SCAN, lines them up. An alloy's conduction edge is the centre of its lowest unfolded valley. In the second layer, high levels have a lower weight in that centre, which falls to nothing between 1.2 and 1.6 eV above the mean energy of the lower half of the valley's weight. In both layers, the small cell gives only each valley's mean over its equivalent points, which is split as the same strain splits it in the parent crystals, by their HSE06 runs. A parent with no gap, or with no run under this sign of strain, takes a similar crystal's splitting. An alloy's valence edge comes from the centre of its cell's three top levels, split again by the standard three-band formula, with its parents' calculated splitting under this strain and the cell's own strength of spin–orbit coupling. In the first layer, our DFT code unfolded the small cell's top levels in HSE06, to see which belong to Γ. In the first layer, the highest three do.", "check_against_measurements": {"summary": "Against 14 measured junctions between families, the barrier for holes missed by 0.38 eV on average and by up to 0.75. Ten have germanium or its tin alloy as one side, six of them from one laboratory, and all ten steps came out too large in size. Only two join a III–V to a II–VI, and both came out about 0.2 eV too small. The other two, with silicon and copper chloride, came out 0.6 eV too small, and silicon-rich layers were left out of these rules after that was seen. Ten were measured on (001), where the offset depends on the interface's make-up, and all were calculated on (110). Barriers for electrons missed by 0.34 on average, their changes were no better than predicting none, and the gaps weren't scored.", "properties": {"barrier for holes": {"bar": "missed, with values 0.38 eV off on average against a bar of 0.34, though its error in a change is 0.17 where predicting no change has 0.49", "least_change_taken_as_resolved": "0.65 eV"}}, "failed": {"barrier for electrons": "an error in a change of 0.34 eV, against a bar of 0.17 and 0.33 for predicting no change"}}, "limits": "The atoms are at rest and the interfaces abrupt. Each layer is taken as coherent and uniform, whether or not it could be grown so. This method's gaps are mostly too small, by up to about 0.3 eV in cubic III–V compounds, 0.5 in cubic II–VI ones and 0.9 in ZnO, so it can close a narrow gap that is really open. Real interfaces between families mix and dope each other, which is left out. Against the centre of the top levels in cells of 256 atoms, in r²SCAN without spin–orbit coupling, an alloy's valence edge was mostly within 0.04 eV, but up to 0.12 too low in alloys of very unlike anions, whose highest, partly localised level lay up to 0.18 above it. The small cell also mixes the valleys, so the conduction edge can lie 0.3 eV or more above the cell's lowest level, and is then uncertain by about 0.1. The check against measurements was made without the lower weight of high levels or the parents' splitting of the valleys, so it doesn't test those steps.", "definition": "A barrier is the step in energy that a carrier meets in passing from the first layer into the second, as the mean of the superlattice's two interfaces. For electrons it is the second layer's conduction edge less the first's, and for holes the first layer's valence edge less the second's.", "barriers_eV": {"HSE06": {"electrons": 0.936, "holes": -1.473}, "HSE06 with spin–orbit coupling": {"electrons": 0.936, "holes": -1.581}}, "alignment_as_calculated": "of type II, with electrons in the first layer and holes in the second, whose edges lie 0.43 eV apart (within the method's error of touching)", "first_layer": {"material": "Hg0.5Mg0.5S", "cell": "one special quasirandom structure of 32 atoms", "unstrained_a_by_Vegards_law_A": 5.778, "mean_strain_in_plane_percent": -2.2, "strain_along_growth_axis_percent": 2.19, "mean_tensile_stress_in_plane_GPa": -1.7, "mean_bond_lengths_A": {"Hg–S": 2.545, "Mg–S": 2.429}, "band_gap_eV": {"HSE06": 2.027, "HSE06 with spin–orbit coupling": 2.008}, "HSE06_valleys_above_conduction_edge_eV": {"Γ": [0.0], "L": [1.72, 1.72, 1.44, 1.44], "X": [2.22, 2.22, 2.06], "Δ": [2.3, 2.3, 2.16]}, "splitting_of_top_two_valence_bands_from_its_parents_under_this_strain_eV": 0.08, "small_cells_own_highest_level_above_the_valence_edge_eV": 0.04, "structure_before_relaxing": {"cell_A": [[7.992, 0.0, 0.0], [0.0, 11.302, 0.0], [0.0, 0.0, 8.281]], "symbols": ["Hg", "S", "Hg", "S", "Mg", "S", "Hg", "S", "Hg", "S", "Hg", "S", "Hg", "S", "Mg", "S", "Mg", "S", "Hg", "S", "Mg", "S", "Mg", "S", "Hg", "S", "Mg", "S", "Mg", "S", "Mg", "S"], "positions_A": [[0.0, 0.0, 1.035], [0.0, 1.413, 3.105], [1.998, 2.826, 3.105], [1.998, 4.238, 1.035], [0.0, 0.0, 5.176], [0.0, 1.413, 7.246], [1.998, 2.826, 7.246], [1.998, 4.238, 5.176], [0.0, 5.651, 1.035], [0.0, 7.064, 3.105], [1.998, 8.476, 3.105], [1.998, 9.889, 1.035], [0.0, 5.651, 5.176], [0.0, 7.064, 7.246], [1.998, 8.476, 7.246], [1.998, 9.889, 5.176], [3.996, 0.0, 1.035], [3.996, 1.413, 3.105], [5.994, 2.826, 3.105], [5.994, 4.238, 1.035], [3.996, 0.0, 5.176], [3.996, 1.413, 7.246], [5.994, 2.826, 7.246], [5.994, 4.238, 5.176], [3.996, 5.651, 1.035], [3.996, 7.064, 3.105], [5.994, 8.476, 3.105], [5.994, 9.889, 1.035], [3.996, 5.651, 5.176], [3.996, 7.064, 7.246], [5.994, 8.476, 7.246], [5.994, 9.889, 5.176]]}, "structure_after_relaxing": {"cell_A": [[7.992, 0.0, 0.0], [0.0, 11.302, 0.0], [0.0, 0.0, 8.35]], "symbols": ["Hg", "S", "Hg", "S", "Mg", "S", "Hg", "S", "Hg", "S", "Hg", "S", "Hg", "S", "Mg", "S", "Mg", "S", "Hg", "S", "Mg", "S", "Mg", "S", "Hg", "S", "Mg", "S", "Mg", "S", "Mg", "S"], "positions_A": [[-0.058, -0.03, 0.991], [-0.009, 1.276, 3.179], [2.01, 2.821, 3.142], [2.012, 4.215, 1.033], [-0.002, -0.031, 5.224], [-0.06, 1.368, 7.211], [2.056, 2.787, 7.285], [2.033, 4.277, 5.216], [-0.026, 5.734, 1.039], [-0.038, 7.144, 3.137], [2.069, 8.596, 3.184], [2.069, 9.859, 0.973], [-0.057, 5.731, 5.243], [-0.034, 7.205, 7.318], [2.0, 8.506, 7.308], [2.021, 9.944, 5.34], [3.998, 0.021, 1.027], [3.99, 1.21, 3.14], [5.967, 2.84, 3.172], [5.988, 4.132, 0.992], [4.046, -0.023, 5.232], [4.108, 1.284, 7.298], [5.994, 2.805, 7.309], [5.903, 4.198, 5.316], [4.029, 5.786, 1.002], [4.098, 7.042, 3.205], [5.992, 8.558, 3.145], [5.869, 9.773, 1.037], [3.995, 5.683, 5.216], [3.983, 7.114, 7.191], [5.942, 8.549, 7.284], [6.012, 9.853, 5.216]]}}, "second_layer": {"material": "GaP0.625Sb0.375", "cell": "one special quasirandom structure of 32 atoms", "unstrained_a_by_Vegards_law_A": 5.688, "mean_strain_in_plane_percent": -0.65, "strain_along_growth_axis_percent": 0.29, "mean_tensile_stress_in_plane_GPa": -1.0, "mean_bond_lengths_A": {"Ga–P": 2.385, "Ga–Sb": 2.583}, "band_gap_eV": {"HSE06": 1.489, "HSE06 with spin–orbit coupling": 1.362}, "HSE06_valleys_above_conduction_edge_eV": {"L": [0.11, 0.11, 0.0, 0.0], "Δ": [0.08, 0.08, 0.02], "X": [0.14, 0.14, 0.07], "Γ": [0.1]}, "splitting_of_top_two_valence_bands_from_its_parents_under_this_strain_eV": 0.051, "small_cells_own_highest_level_above_the_valence_edge_eV": 0.086, "structure_before_relaxing": {"cell_A": [[7.992, 0.0, 0.0], [0.0, 11.302, 0.0], [0.0, 0.0, 8.076]], "symbols": ["Ga", "P", "Ga", "P", "Ga", "P", "Ga", "P", "Ga", "P", "Ga", "P", "Ga", "P", "Ga", "Sb", "Ga", "P", "Ga", "P", "Ga", "P", "Ga", "Sb", "Ga", "Sb", "Ga", "Sb", "Ga", "Sb", "Ga", "Sb"], "positions_A": [[0.0, 0.0, 1.009], [0.0, 1.413, 3.028], [1.998, 2.826, 3.028], [1.998, 4.238, 1.009], [0.0, 0.0, 5.047], [0.0, 1.413, 7.066], [1.998, 2.826, 7.066], [1.998, 4.238, 5.047], [0.0, 5.651, 1.009], [0.0, 7.064, 3.028], [1.998, 8.476, 3.028], [1.998, 9.889, 1.009], [0.0, 5.651, 5.047], [0.0, 7.064, 7.066], [1.998, 8.476, 7.066], [1.998, 9.889, 5.047], [3.996, 0.0, 1.009], [3.996, 1.413, 3.028], [5.994, 2.826, 3.028], [5.994, 4.238, 1.009], [3.996, 0.0, 5.047], [3.996, 1.413, 7.066], [5.994, 2.826, 7.066], [5.994, 4.238, 5.047], [3.996, 5.651, 1.009], [3.996, 7.064, 3.028], [5.994, 8.476, 3.028], [5.994, 9.889, 1.009], [3.996, 5.651, 5.047], [3.996, 7.064, 7.066], [5.994, 8.476, 7.066], [5.994, 9.889, 5.047]]}, "structure_after_relaxing": {"cell_A": [[7.992, 0.0, 0.0], [0.0, 11.302, 0.0], [0.0, 0.0, 8.067]], "symbols": ["Ga", "P", "Ga", "P", "Ga", "P", "Ga", "P", "Ga", "P", "Ga", "P", "Ga", "P", "Ga", "Sb", "Ga", "P", "Ga", "P", "Ga", "P", "Ga", "Sb", "Ga", "Sb", "Ga", "Sb", "Ga", "Sb", "Ga", "Sb"], "positions_A": [[0.119, 0.151, 1.008], [0.033, 1.489, 2.979], [1.969, 2.855, 3.012], [1.966, 4.156, 1.008], [0.006, 0.306, 5.042], [0.033, 1.489, 7.105], [1.969, 2.855, 7.072], [1.928, 4.147, 5.042], [0.026, 5.577, 1.008], [0.077, 6.982, 2.98], [1.87, 8.526, 2.862], [1.933, 9.978, 1.008], [0.15, 5.719, 5.042], [0.077, 6.982, 7.104], [1.87, 8.526, 7.222], [1.955, 9.953, 5.042], [3.839, 0.087, 1.008], [3.95, 1.484, 2.98], [6.006, 2.735, 2.881], [6.046, 4.157, 1.008], [3.99, 0.234, 5.042], [3.95, 1.484, 7.104], [6.006, 2.735, 7.203], [6.018, 4.185, 5.042], [4.005, 5.349, 1.008], [3.96, 6.996, 2.974], [6.161, 8.347, 3.025], [6.02, 9.94, 1.008], [3.804, 5.504, 5.042], [3.96, 6.996, 7.11], [6.161, 8.347, 7.059], [6.042, 9.953, 5.042]]}}, "superlattice_before_relaxing": {"cell_A": [[7.992, 0.0, 0.0], [0.0, 11.302, 0.0], [0.0, 0.0, 32.835]], "symbols": ["Hg", "S", "Hg", "S", "Mg", "S", "Hg", "S", "Hg", "S", "Hg", "S", "Hg", "S", "Mg", "S", "Mg", "S", "Hg", "S", "Mg", "S", "Mg", "S", "Hg", "S", "Mg", "S", "Mg", "S", "Mg", "S", "Hg", "S", "Hg", "S", "Mg", "S", "Hg", "S", "Hg", "S", "Hg", "S", "Hg", "S", "Mg", "S", "Mg", "S", "Hg", "S", "Mg", "S", "Mg", "S", "Hg", "S", "Mg", "S", "Mg", "S", "Mg", "S", "Ga", "P", "Ga", "P", "Ga", "P", "Ga", "P", "Ga", "P", "Ga", "P", "Ga", "P", "Ga", "Sb", "Ga", "P", "Ga", "P", "Ga", "P", "Ga", "Sb", "Ga", "Sb", "Ga", "Sb", "Ga", "Sb", "Ga", "Sb", "Ga", "P", "Ga", "P", "Ga", "P", "Ga", "P", "Ga", "P", "Ga", "P", "Ga", "P", "Ga", "Sb", "Ga", "P", "Ga", "P", "Ga", "P", "Ga", "Sb", "Ga", "Sb", "Ga", "Sb", "Ga", "Sb", "Ga", "Sb"], "positions_A": [[7.934, 11.272, 0.991], [7.983, 1.276, 3.179], [2.01, 2.821, 3.142], [2.012, 4.215, 1.033], [7.989, 11.271, 5.224], [7.932, 1.368, 7.211], [2.056, 2.787, 7.285], [2.033, 4.277, 5.216], [7.966, 5.734, 1.039], [7.954, 7.144, 3.137], [2.069, 8.596, 3.184], [2.069, 9.859, 0.973], [7.935, 5.731, 5.243], [7.958, 7.205, 7.318], [2.0, 8.506, 7.308], [2.021, 9.944, 5.34], [3.998, 0.021, 1.027], [3.99, 1.21, 3.14], [5.967, 2.84, 3.172], [5.988, 4.132, 0.992], [4.046, 11.279, 5.232], [4.108, 1.284, 7.298], [5.994, 2.805, 7.309], [5.903, 4.198, 5.316], [4.029, 5.786, 1.002], [4.098, 7.042, 3.205], [5.992, 8.558, 3.145], [5.869, 9.773, 1.037], [3.995, 5.683, 5.216], [3.983, 7.114, 7.191], [5.942, 8.549, 7.284], [6.012, 9.853, 5.216], [7.934, 11.272, 9.341], [7.983, 1.276, 11.529], [2.01, 2.821, 11.492], [2.012, 4.215, 9.383], [7.989, 11.271, 13.574], [7.932, 1.368, 15.562], [2.056, 2.787, 15.636], [2.033, 4.277, 13.567], [7.966, 5.734, 9.389], [7.954, 7.144, 11.487], [2.069, 8.596, 11.535], [2.069, 9.859, 9.323], [7.935, 5.731, 13.593], [7.958, 7.205, 15.668], [2.0, 8.506, 15.658], [2.021, 9.944, 13.69], [3.998, 0.021, 9.377], [3.99, 1.21, 11.49], [5.967, 2.84, 11.522], [5.988, 4.132, 9.343], [4.046, 11.279, 13.582], [4.108, 1.284, 15.648], [5.994, 2.805, 15.659], [5.903, 4.198, 13.666], [4.029, 5.786, 9.352], [4.098, 7.042, 11.555], [5.992, 8.558, 11.495], [5.869, 9.773, 9.388], [3.995, 5.683, 13.567], [3.983, 7.114, 15.541], [5.942, 8.549, 15.635], [6.012, 9.853, 13.567], [0.119, 0.151, 17.709], [0.033, 1.489, 19.679], [1.969, 2.855, 19.713], [1.966, 4.156, 17.709], [0.006, 0.306, 21.743], [0.033, 1.489, 23.806], [1.969, 2.855, 23.773], [1.928, 4.147, 21.743], [0.026, 5.577, 17.709], [0.077, 6.982, 19.681], [1.87, 8.526, 19.563], [1.933, 9.978, 17.709], [0.15, 5.719, 21.743], [0.077, 6.982, 23.805], [1.87, 8.526, 23.923], [1.955, 9.953, 21.743], [3.839, 0.087, 17.709], [3.95, 1.484, 19.68], [6.006, 2.735, 19.582], [6.046, 4.157, 17.709], [3.99, 0.234, 21.743], [3.95, 1.484, 23.805], [6.006, 2.735, 23.904], [6.018, 4.185, 21.743], [4.005, 5.349, 17.709], [3.96, 6.996, 19.675], [6.161, 8.347, 19.726], [6.02, 9.94, 17.709], [3.804, 5.504, 21.743], [3.96, 6.996, 23.811], [6.161, 8.347, 23.76], [6.042, 9.953, 21.743], [0.119, 0.151, 25.776], [0.033, 1.489, 27.747], [1.969, 2.855, 27.78], [1.966, 4.156, 25.776], [0.006, 0.306, 29.81], [0.033, 1.489, 31.873], [1.969, 2.855, 31.84], [1.928, 4.147, 29.81], [0.026, 5.577, 25.776], [0.077, 6.982, 27.748], [1.87, 8.526, 27.63], [1.933, 9.978, 25.776], [0.15, 5.719, 29.81], [0.077, 6.982, 31.872], [1.87, 8.526, 31.99], [1.955, 9.953, 29.81], [3.839, 0.087, 25.776], [3.95, 1.484, 27.748], [6.006, 2.735, 27.649], [6.046, 4.157, 25.776], [3.99, 0.234, 29.81], [3.95, 1.484, 31.872], [6.006, 2.735, 31.971], [6.018, 4.185, 29.81], [4.005, 5.349, 25.776], [3.96, 6.996, 27.742], [6.161, 8.347, 27.793], [6.02, 9.94, 25.776], [3.804, 5.504, 29.81], [3.96, 6.996, 31.878], [6.161, 8.347, 31.827], [6.042, 9.953, 29.81]]}, "superlattice_after_relaxing": {"cell_A": [[7.992, 0.0, 0.0], [0.0, 11.302, 0.0], [0.0, 0.0, 32.835]], "symbols": ["Hg", "S", "Hg", "S", "Mg", "S", "Hg", "S", "Hg", "S", "Hg", "S", "Hg", "S", "Mg", "S", "Mg", "S", "Hg", "S", "Mg", "S", "Mg", "S", "Hg", "S", "Mg", "S", "Mg", "S", "Mg", "S", "Hg", "S", "Hg", "S", "Mg", "S", "Hg", "S", "Hg", "S", "Hg", "S", "Hg", "S", "Mg", "S", "Mg", "S", "Hg", "S", "Mg", "S", "Mg", "S", "Hg", "S", "Mg", "S", "Mg", "S", "Mg", "S", "Ga", "P", "Ga", "P", "Ga", "P", "Ga", "P", "Ga", "P", "Ga", "P", "Ga", "P", "Ga", "Sb", "Ga", "P", "Ga", "P", "Ga", "P", "Ga", "Sb", "Ga", "Sb", "Ga", "Sb", "Ga", "Sb", "Ga", "Sb", "Ga", "P", "Ga", "P", "Ga", "P", "Ga", "P", "Ga", "P", "Ga", "P", "Ga", "P", "Ga", "Sb", "Ga", "P", "Ga", "P", "Ga", "P", "Ga", "Sb", "Ga", "Sb", "Ga", "Sb", "Ga", "Sb", "Ga", "Sb"], "positions_A": [[7.999, 11.48, 0.777], [7.991, 0.999, 3.243], [1.983, 2.554, 3.117], [1.968, 4.001, 1.0], [7.988, 11.041, 5.309], [7.93, 1.192, 7.256], [2.049, 2.633, 7.243], [2.033, 4.085, 5.167], [7.988, 5.672, 0.722], [7.917, 6.9, 3.061], [1.999, 8.335, 3.23], [2.001, 9.813, 1.081], [7.939, 5.567, 5.207], [7.977, 6.989, 7.335], [2.013, 8.297, 7.342], [2.02, 9.735, 5.384], [4.013, -0.089, 0.964], [3.995, 0.986, 3.158], [6.005, 2.556, 3.303], [6.068, 3.946, 1.129], [4.027, 11.084, 5.28], [4.098, 1.108, 7.34], [5.99, 2.622, 7.351], [5.909, 4.017, 5.369], [4.048, 5.579, 1.168], [4.099, 6.899, 3.365], [6.008, 8.38, 3.177], [5.995, 9.749, 1.105], [3.993, 5.484, 5.307], [3.987, 6.905, 7.274], [5.957, 8.318, 7.294], [6.0, 9.66, 5.258], [7.927, 11.103, 9.385], [7.977, 1.051, 11.609], [2.015, 2.565, 11.456], [2.001, 4.015, 9.395], [7.984, 11.091, 13.691], [7.976, 1.283, 15.653], [1.962, 2.95, 15.883], [2.048, 4.035, 13.542], [7.977, 5.572, 9.454], [7.941, 6.982, 11.561], [2.053, 8.455, 11.549], [2.064, 9.682, 9.338], [7.985, 5.483, 13.624], [8.03, 6.937, 15.822], [2.026, 8.388, 15.743], [2.012, 9.754, 13.741], [4.004, -0.179, 9.411], [4.0, 0.975, 11.557], [5.966, 2.618, 11.516], [5.998, 3.955, 9.378], [4.009, 11.137, 13.721], [4.0, 1.275, 15.746], [5.996, 2.696, 15.675], [5.9, 4.023, 13.643], [4.017, 5.584, 9.443], [4.086, 6.893, 11.607], [5.979, 8.395, 11.477], [5.875, 9.583, 9.373], [3.966, 5.467, 13.552], [3.955, 6.844, 15.593], [5.978, 8.223, 15.456], [5.987, 9.699, 13.532], [0.098, 0.169, 17.737], [0.029, 1.67, 19.6], [1.987, 3.026, 19.734], [2.003, 4.421, 17.821], [0.006, 0.503, 21.68], [0.032, 1.672, 23.757], [1.972, 3.034, 23.77], [1.929, 4.322, 21.749], [-0.019, 5.685, 17.825], [0.074, 7.175, 19.702], [1.865, 8.72, 19.524], [1.966, 10.088, 17.635], [0.153, 5.897, 21.735], [0.075, 7.176, 23.778], [1.874, 8.713, 23.892], [1.951, 10.141, 21.712], [3.876, 0.132, 17.834], [3.963, 1.664, 19.676], [6.0, 2.936, 19.518], [6.043, 4.31, 17.608], [3.992, 0.415, 21.726], [3.952, 1.664, 23.782], [6.005, 2.916, 23.879], [6.028, 4.354, 21.707], [4.059, 5.586, 17.595], [3.97, 7.207, 19.589], [6.169, 8.551, 19.695], [6.0, 9.977, 17.569], [3.812, 5.671, 21.646], [3.961, 7.178, 23.727], [6.159, 8.541, 23.751], [6.048, 10.144, 21.723], [0.116, 0.328, 25.716], [0.035, 1.686, 27.668], [1.968, 3.061, 27.76], [1.964, 4.356, 25.756], [-0.001, 0.481, 29.694], [-0.007, 1.685, 31.709], [2.019, 2.918, 31.773], [1.923, 4.338, 29.814], [0.019, 5.767, 25.728], [0.073, 7.167, 27.691], [1.866, 8.71, 27.617], [1.936, 10.158, 25.755], [0.136, 5.915, 29.73], [0.038, 7.266, 31.709], [1.899, 8.651, 31.938], [1.965, 10.153, 29.792], [3.84, 0.271, 25.742], [3.948, 1.688, 27.688], [6.007, 2.931, 27.63], [6.041, 4.35, 25.749], [3.993, 0.441, 29.719], [3.961, 1.55, 31.804], [5.937, 2.845, 31.932], [6.021, 4.372, 29.815], [4.002, 5.549, 25.718], [3.953, 7.174, 27.715], [6.155, 8.518, 27.838], [6.016, 10.112, 25.8], [3.812, 5.677, 29.789], [3.981, 7.163, 31.873], [6.116, 8.603, 31.934], [6.027, 10.151, 29.853]]}, "run_times": ["HSE06 levels of the 32-atom cell in our DFT code (32 atoms): 17 s on 16 vCPUs (Intel Xeon)."]}